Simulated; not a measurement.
{"formula": "Ra2PuO2(PO4)2", "space_group": "C2/m", "property": "refractive index and optical absorption", "method": {"name": "r²SCAN by independent particles, moved to HSE06's gap, without excitons, local fields, phonons or spin–orbit coupling", "program": "dft", "known_error": "We have no test on magnets, and in our tests on 54 other crystals with direct gaps over 1.2 eV, it missed the refractive index measured below the gap by 3% on average."}, "notes": ["In a magnet one shift for all transitions is crude, and those within an ion's own shell, which colour many such crystals, are missing. With Pu, spin–orbit coupling could lower the edge by anything from almost nothing to about 1.2 eV, and no value from this spectrum is corrected for that. If p, d or f levels of Pu form a band edge, spin–orbit coupling mixes them, which can brighten a weak or forbidden transition, though not one that parity forbids, and can shrink the spread between polarisations. r²SCAN misplaces the f levels of Pu, so the transitions from or to them are unreliable.", "Spin–orbit coupling, which is left out, splits a partly filled f shell, and may change the gap and this spectrum markedly.", "The onsets share the error of HSE06's gap. We have no test on such magnets, and in our tests on four magnetic dioxides of actinides HSE06 missed the measured gap by 0.3 eV on average.", "Coordinates of k are in the reciprocal axes of the conventional cell.", "The remaining notes are on the crystal's structure and ground state.", "Nearly all the compounds of Ra from which the hull is built are copies of like elements' compounds, so a missing competing phase is likelier than usual.", "A partly filled 5f shell has several states in r²SCAN, and a calculation can end in one that is up to 0.1 eV per atom above the lowest, with another gap and another ranking of the magnetic orders.", "r²SCAN puts the filled 5f levels of plutonium too high and the empty ones too low, so the real gap may be much wider than r²SCAN's, as it was by 1.5 to 2 eV in our tests of three dioxides.", "With spin–orbit coupling a gap in r²SCAN is usually too narrow, so it needn't be nearer the real one than the gap without.", "r²SCAN can choose the wrong magnetic order, or give one to a crystal that really has none."], "caution": "The crystal's structure or ground state is in some doubt; see the notes after the results.", "values": {"refractive_index_at_long_wavelengths": 1.77, "electronic_permittivity": 3.12, "refractive_index_at_589_nm": 1.81, "refractive_index_at_589_nm_by_polarisation": {"nearly perpendicular to the bc plane": 1.77, "along b": 1.79, "at 5° from c": 1.85}, "birefringence_at_long_wavelengths": 0.085, "birefringence_at_589_nm": 0.078, "abbe_number": 21, "onset_of_direct_absorption_at_1_per_μm_eV": 3.3, "onset_above_band_gap_eV": 0.24, "onset_of_direct_absorption_at_10_per_μm_eV": 3.55, "direct_absorption_at_589_nm_per_μm": 0, "efficiency_of_an_ideal_solar_cell_0.5_μm_thick_by_direct_absorption_percent": 2.4}, "structure": {"cell": {"a": 12.747, "b": 5.532, "c": 7.167, "beta": 102.33}, "sites": [["Ra", "4i", 0.335, 0, 0.2926], ["Pu", "2a", 0, 0, 0], ["P", "4i", 0.3557, 0, 0.781], ["O", "4i", 0.0234, 0, 0.7676], ["O", "4i", 0.2464, 0, 0.6435], ["O", "4i", 0.4476, 0, 0.6774], ["O", "8j", 0.1365, 0.2761, 0.0825]], "relaxed_in": "r²SCAN", "starting_structure": "a guess, made by putting other elements into another crystal's structure, with its cell estimated from like compounds, by learned potentials and a fit to DFT's volumes"}, "ground_state": {"method": "r²SCAN", "program": "dft", "energy_above_hull_meV_per_atom": 0, "magnetic_order": "ferromagnetic", "kind_of_order_is_decided_in_this_method": false}, "notes_on_the_results": {"notes": ["Every transition is moved up by 1.37 eV, which makes the least direct gap 3.06 eV, as in HSE06. That is also its band gap, to within 0.02 eV.", "The transition across r²SCAN's least direct gap, at the zone-boundary point k = (0.5, 0.5, −0.5), is forbidden or nearly so: its Kane energy 2|p|²/m is under 0.01 eV. No transition at that point up to 3.0 eV higher has a mean Kane energy of 1 eV.", "Some polarisation reaches 1 per μm at 3.19 eV, and at 3.50 eV all of them do, a spread of 0.31 eV. The first polarisation lies along b and the last at 38° from c, 90° apart. In between, the strongest absorption falls back to 1.1 per μm, at 3.28 eV.", "Up to 10 eV, the mean ε₂, smoothed by 0.1 eV, has 5 peaks, of which the lowest in energy and the most prominent are 1.3 at 3.9 eV, 1.0 at 6.4 eV, 1.7 at 7.8 eV and 1.5 at 8.8 eV.", "Sunlight (AM1.5G) offers 1.6 mA/cm² above the band gap of 3.05 eV, of which a film 500 nm thick on a mirror, with no reflection at its front, absorbs 1.0. With only the radiative loss of a perfect absorber with that gap, a film's efficiency would be 2.4%.", "The remaining notes are on the crystal's structure and ground state.", "The ground state's moments on plutonium are the spins alone, without the orbital moments that spin–orbit coupling brings. The real moments on plutonium, and their order, may be quite different, or they may vanish.", "The magnetic order is undecided, since the lowest states are too close to rank with confidence."]}, "run_times": {"this_property": ["HSE06 single point with band energies, 2 runs (15 atoms, 36 k-points, bands at 7 k-points, spin-polarised): 7.4 to 7.9 min each on 32 vCPUs (Intel Xeon).", "PBEsol+U single point, 2 runs (15 atoms, 15 k-points, spin-polarised): 10 to 13 s each on 4 vCPUs (Intel Xeon).", "PBEsol+U search for the lowest filling of the orbitals (15 atoms, 15 k-points, spin-polarised, light settings): 38 s on 4 vCPUs (Intel Xeon).", "r²SCAN single point with independent-particle optics, 2 runs (15 atoms, 240 k-points, spin-polarised): 87 s (1 k-point for the optics, 45 empty bands) and 15 min (73 empty bands, k·p interpolation between the k-points) on 16 vCPUs (Intel Xeon).", "Together these used 13 vCPU-hours."]}}